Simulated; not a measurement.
{"formula": "Ba5Al", "space_group": "P4/mmm", "property": "a calculation that gave no result", "of": {"calculation": "magnetocrystalline anisotropy", "settings": {"functional": "r2SCAN", "self-consistent": false}}, "method": {"name": "magnetocrystalline anisotropy, for the crystal as relaxed in r²SCAN", "program": "dft"}, "caution": "The crystal's structure or ground state is in some doubt; see the notes after the results.", "structure": {"cell": {"a": 4.232, "c": 18.908}, "sites": [["Ba", "1a", 0, 0, 0], ["Ba", "2g", 0, 0, 0.3964], ["Ba", "2h", 0.5, 0.5, 0.195], ["Al", "1d", 0.5, 0.5, 0.5]], "relaxed_in": "r²SCAN", "starting_structure": "a calculated one from the Alexandria database"}, "ground_state": {"method": "r²SCAN", "program": "dft", "energy_above_hull_meV_per_atom": 28, "magnetic_order": "antiferromagnetic"}, "notes_on_the_results": {"notes": ["The anisotropy is not settled, since the spins' response to spin–orbit coupling could not be solved.", "The remaining notes are on the crystal's structure and ground state.", "DFT often gives a metal weak moments that the real one lacks, so this one's may not be real."]}, "run_times": {"this_calculation": ["r²SCAN single point with force-theorem magnetic anisotropy, stopped by an error, 2 runs (12 atoms, 81 k-points, spin-polarised): 2.1 to 2.7 min each on 16 vCPUs (AMD EPYC)."]}}